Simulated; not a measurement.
{"step": "C2* → 2 C*", "face": "PtSi(011)", "about": "Part of a network of reactions for the thermal atomic layer deposition of PtSi on itself. The slab was cut from the crystal at rev-vdW-DF2's lattice (a = 5.657, b = 3.626, c = 5.967 Å), and is 8.2 Å thick, with its lowest 50% of atoms held and Si outermost. In rev-vdW-DF2 it had the lowest surface energy of 37 endings of 9 low-index faces that aren't polar, each in its smallest cell, at chemical potentials midway between those of the film's equilibria with its two neighbouring solids. In rev-vdW-DF2's tests of this slab with Cl, CO and an adatom, a finer k-mesh than the energies' moved an energy of adsorption by up to 0.02 eV (1.4%), and more held layers by 0.11 eV (9.7%), where the percentages are of those energies' mean size.", "method": "Plane-wave PAW DFT in our DFT code. rev-vdW-DF2 made the structures and vibrations, from starts that learned potentials proposed, and r²SCAN+rVV10, optB88-vdW and RPBE are single points on those structures. optB88-vdW is close kin to rev-vdW-DF2, so their agreement shows little, and RPBE has no dispersion, so it binds large fragments too weakly. A star marks what is adsorbed. Each fragment is alone in its cell on a clean face, where a film that grows is crowded and rough. Energies are electronic, with no zero-point energy unless they say so. The slab is Pt48Si48, with its lowest 48 atoms held, in a cell of 1.58 nm² by 22.5 Å, with a dipole correction. Its k-mesh is 2×2 shifted for structures and 2×2 shifted for energies, which are extrapolated from a Gaussian smearing of 0.2 eV. Each energy had a search for lower electronic states. rev-vdW-DF2's also tested for a magnet, and the other methods have spin only where it found one. Wavenumbers are with the slab held still, so by the reduced mass the stretch of a bond to one of its atoms is too low, by up to about half where that atom is much the lighter. Reactants and products are each at their lowest found, and apart, from runs that aren't among those timed here. Atoms count as bonded within 1.22 times the sum of their covalent radii plus 0.1 Å, and hollows of different stacking aren't told apart.", "search": "The learned potential PET-MAD began 18 scans and 40 guesses with the bonds half made, and refined the lowest, which it also tried at 24 other places. Another learned potential climbed from 32 copies of the lowest tops. DFT tried 2 of the lowest paths, and a lower one may exist. Moves between sites and conformers are taken to be faster than the step. One calculator jumped between all these structures, which is the likely cause of any warning on its trajectory's energy.", "known_errors": ["Against 15 barriers of small molecules on Ru, Rh, Ir and NiAl, derived from measurements (three are those of functionals that match molecular beams, one of them RPBE), the mean absolute error was 0.41 eV (46% of the mean size) in rev-vdW-DF2, 0.50 (55%) in r²SCAN+rVV10, 0.35 (39%) in optB88-vdW and 0.16 (18%) in RPBE. On average rev-vdW-DF2 put the 7 from the gas 0.56 eV (77%) too low, the 5 splittings on the surface 0.29 eV (31%) too low and the 3 recombinations 0.28 eV (22%) too high. In rev-vdW-DF2, 29 differences between them of over 0.2 eV (0.87 on average) were 58% off, and 86% had the right sign. So rev-vdW-DF2 missed our pass mark (0.2 eV and 25%, with differences under 50% off and 85% right in sign). RPBE met it. Trends between faces are barely tested. No measured case had a halogen, a precursor or a large ligand, or was on Mo or a silicide.", "No measured case had B, Si, P, a bare cluster or a C–C scission, and the error in an energy of formation grows with each atom.", "A random 162 steps were searched again on PET-MAD alone, about three times as hard and from another seed. In rev-vdW-DF2 its top was over 0.1 eV lower (about 14% of a typical barrier) in 24, and that much higher in 11. Only 10 of the lower ones were converged saddles that lead to the products, and those were at most 0.5 eV lower.", "As a test of the program alone, VASP made r²SCAN+rVV10 single points on the same structures for 1099 steps of smaller fragments without spin. Its barriers differed from our DFT code's by a mean 0.004 eV (0.6% of their mean size), and by at most 0.03."], "outcome": "The top is a saddle that was converged on DFT's forces, with a negative curvature along its mode. DFT relaxations from its two sides gave the structures before and after it. Those could stop at 0.05 eV/Å, so either may be a shelf and no true minimum.", "top_above_the_reactants_eV": {"rev-vdW-DF2": 2.69, "r²SCAN+rVV10": 2.83, "optB88-vdW": 2.56, "RPBE": 2.82, "range": "0.27 eV, 10% of their mean size (0.27 eV without RPBE)"}, "reaction_energy_eV": {"rev-vdW-DF2": 1.72, "r²SCAN+rVV10": 1.69, "optB88-vdW": 1.84, "RPBE": 1.75, "range": "0.15 eV, 9% of their mean size (0.15 eV without RPBE)", "signs": "agree"}, "rates": {"about": "By transition-state theory, at kT/h over the highest in free energy of the top and the two sides, with no tunnelling, diffusion or count of equivalent paths. Where two fragments meet, a constant is per site, and is to be multiplied by both coverages. The adsorbate's atoms vibrate harmonically on a rigid slab, with imaginary modes and those under 50 cm⁻¹ raised to that, which understates the entropy of what is loosely bound.", "°C": [200, 300, 400], "forward": {"rev-vdW-DF2_zero_point_change_to_the_top_eV": -0.06, "rev-vdW-DF2_prefactor_over_the_top_at_300_°C_per_s": "2.8e+12", "log10_rate_constant_per_s": {"rev-vdW-DF2": [-15.5, -10.6, -7.2], "r²SCAN+rVV10": [-17.1, -11.9, -8.3], "optB88-vdW": [-14.2, -9.6, -6.3], "RPBE": [-17.0, -11.8, -8.2], "range": [2.9, 2.3, 2.0], "range_without_RPBE": [2.9, 2.3, 2.0]}}, "backward": {"rev-vdW-DF2_zero_point_change_to_the_top_eV": -0.03, "rev-vdW-DF2_prefactor_over_the_top_at_300_°C_per_s": "9.1e+12", "log10_rate_constant_per_s": {"rev-vdW-DF2": [2.9, 4.7, 5.9], "r²SCAN+rVV10": [1.0, 3.1, 4.6], "optB88-vdW": [5.5, 6.8, 7.8], "RPBE": [1.9, 3.9, 5.2], "range": [4.5, 3.7, 3.2], "range_without_RPBE": [4.5, 3.7, 3.2]}}}, "in_rev-vdW-DF2": {"apart": {"C2*": "C to 1 Si (×2)", "C*": "C to 2 Pt and 2 Si"}, "along_the_path": {"before": {"eV_against_the_top_on_the_structures_mesh": -2.06, "parting_C1–C2_Å": 1.26, "bonded": "C to 1 Si; C to 2 Si"}, "top": {"eV_against_the_top_on_the_structures_mesh": 0.0, "parting_C1–C2_Å": 2.06, "bonded": "C to 1 Pt and 2 Si (×2)"}, "after": {"eV_against_the_top_on_the_structures_mesh": -0.48, "parting_C1–C2_Å": 2.66, "bonded": "C to 2 Pt and 2 Si; C to 1 Pt and 2 Si"}}, "at_the_top": {"bonds_to_the_slab_Å": {"C1–Si(s)": [1.81, 1.85], "C1–Pt(s)": [2.16], "C2–Si(s)": [1.83, 1.83], "C2–Pt(s)": [2.31]}, "bader_charge_e": -2.89, "bader_charges_e": {"C1": -1.43, "C2": -1.46}, "work_function_eV": {"clean": 5.07, "with_it": 5.01}, "d_band_centre_of_the_bonded_atoms_when_clean_eV": -3.4, "largest_move_of_a_slab_atom_Å": 1.53, "wavenumbers_cm-1": "211i 177 288 382 747 837", "structure_Å": "C1 0.00 0.00 0.63; C2 2.04 0.32 0.50; Pt(s) -0.45 0.75 -1.35; Si(s) -0.62 -1.55 -0.07; Si(s) 0.84 1.60 1.03; Si(s) 3.53 0.04 -0.51; Pt(s) 1.63 -1.40 -0.99"}}, "notes_on_the_results": {"doubts": ["The top moves an atom of the slab by 1.53 Å, so it doesn't simply lie on the face as that was cut."]}, "run_times": ["a search for a fragment's poses with the learned potential PET-MAD (98 atoms): 163 s on 16 vCPUs (Intel Xeon).", "a search for a step's saddles with the learned potential PET-MAD (98 atoms): 407 s on 16 vCPUs (AMD EPYC).", "rev-vdW-DF2 search for a saddle and its ends in our DFT code, with the learned potential PET-MAD choosing the steps (98 atoms): 1,322 s on 16 vCPUs (AMD EPYC).", "rev-vdW-DF2 relaxation of a slab in our DFT code (96 atoms): 43 s on 16 vCPUs (AMD EPYC).", "rev-vdW-DF2 single point on a slab in our DFT code, with a search for lower electronic states, 3 runs (96 to 98 atoms): 43 to 559 s each on 16 vCPUs (AMD EPYC, Intel Xeon).", "r²SCAN+rVV10 single point on a slab in our DFT code, with a search for lower electronic states, 2 runs (96 to 98 atoms): 122 to 204 s each on 16 vCPUs (AMD EPYC).", "optB88-vdW single point on a slab in our DFT code, with a search for lower electronic states, 2 runs (96 to 98 atoms): 54 to 77 s each on 16 vCPUs (AMD EPYC, Intel Xeon).", "RPBE single point on a slab in our DFT code, with a search for lower electronic states, 2 runs (96 to 98 atoms): 36 to 57 s each on 16 vCPUs (AMD EPYC, Intel Xeon).", "searches for saddles and their ends with a learned potential, and not DFT (98 atoms): 6 s on one shared H100.", "rev-vdW-DF2 force constants of an adsorbate by finite differences in our DFT code (98 atoms): 355 s on 16 vCPUs (Intel Xeon)."]}